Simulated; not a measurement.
{"formula": "BaV2MoO8", "space_group": "C2/m", "property": "magnetic ground state among collinear orders", "method": {"name": "r²SCAN+U (U = 1 eV on V and 2.7 eV on Mo)", "program": "dft", "known_error": "On oxides and halides with a U in our tests, it told rightly whether a magnet has a net moment or is an antiferromagnet in 158 of 184, missed measured ordered moments by 0.3 μB on average, and gave an order to 10 of 11 that really have none. Its competing phases and elements may have used any of our builds. Put on one zero, their energies agreed within 0.13 meV per atom in nine of ten, but about one magnetic run in fifty ended in another state."}, "notes": ["The moments are spins alone, and a site's is that within a sphere whose radius is about 0.4 of its atom's shortest bond. That holds only a third to three quarters of a 4d or 5d ion's spin.", "The gap in r²SCAN+U may be too narrow, but a U on Mo or W can also open a gap in a crystal that is really a metal.", "With a U, an order of the d orbitals can distort a crystal far more than it really does."], "caution": "Some of these results are doubtful; see the notes after them.", "structure": {"cell": {"a": 9.639, "b": 5.523, "c": 7.252, "beta": 90.75}, "sites": [["Ba", "2a", 0, 0, 0], ["V", "4i", 0.3329, 0, 0.7469], ["Mo", "2c", 0, 0, 0.5], ["O", "4i", 0.1606, 0, 0.6728], ["O", "4i", 0.3357, 0, 0.9737], ["O", "8j", 0.0833, 0.2417, 0.3258]], "relaxed_in": "r²SCAN+U (U = 1 eV on V and 2.7 eV on Mo)", "starting_structure": "a calculated one from the Alexandria database"}, "values": {"magnetic_order": "antiferromagnetic", "kind_of_order_is_decided_in_this_method": true, "net_moment_μB_per_formula_unit": 0.0, "site_moments_μB": {"Mo": [1.03, -1.03]}, "list_of_orders": [{"order": "the ground state's order (spins opposed in 2/3 of the Mo–Mo pairs at 5.54 Å and all at 7.26 Å)", "energy_meV_per_magnetic_atom": -13.8}, {"order": "spins opposed in 2/3 of the Mo–Mo pairs at 5.54 Å and none at 7.26 Å", "energy_meV_per_magnetic_atom": -13.2}, {"order": "spins opposed in none of the Mo–Mo pairs at 5.54 Å and all at 7.26 Å", "energy_meV_per_magnetic_atom": -0.6}, {"order": "parallel spins", "energy_meV_per_magnetic_atom": 0}]}, "ground_state": {"method": "r²SCAN+U", "program": "dft", "energy_above_hull_meV_per_atom": 25}, "notes_on_the_results": {"notes": ["By their coarse meshes of k-points, the list's energies can be several meV off.", "The crystal's relaxation began in space group P-3m1 with 12 atoms in the primitive cell, and didn't keep that symmetry.", "Spins are parallel out to 5.52 Å, and opposed in all of the Mo–Mo pairs at 5.55 Å and in all at 7.25 Å.", "This is the lowest state found from five collinear starts. The list's distances and energies, per Mo, are from rougher runs with fewer k-points, on the structure to which parallel spins first relaxed. With the two compared states relaxed and with the full k-points, this state lies 12.9 meV per Mo below parallel spins. The list leaves out the state without moments, which lies at +1191.", "Parallel spins gain 6.3 meV per Mo by a distortion that changes the crystal's symmetry, to which an opposed order led, and the comparison allows for that.", "The electrons with a U may settle in several states, and this is the lowest that a search found in this cell. The orbitals with a U have less symmetry than the starting structure, and the atoms were free to follow."]}}